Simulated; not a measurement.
{"material": "amorphous P₂Si₂O₉ on Ge", "family": "amorphous insulators on silicon, germanium and other cubic channels", "design": {"channel": "Ge", "host": "Si", "guest": "P", "share": 0.5, "nitrogen": 0}, "what": "one periodic stack of amorphous P₂Si₂O₉ and Ge(001), with two interfaces", "formula": "Ge88O115P22Si22", "method": "A stack is periodic, with two abrupt interfaces on Ge(001), and has no native oxide, interlayer, hydrogen or fixed charge. The insulator has just enough extra anions to take the electrons of the faces' cut bonds. The insulator was melted and quenched between the faces by the learned potential PET-MAD, with every mass set to 25 u, under restraints that keep the channel whole, its back bonds free of anions, the anions apart and the film unpolarised. Then r²SCAN relaxed it for up to about eight steps at one k-point, with the channel's inner planes held, and lined up the two sides by the potentials at their atoms. The insulator's edges are medians over 6 cells of the glass alone, which PET-MAD quenched and r²SCAN relaxed. They are from PBE0 with 1/ε∞ of exact exchange, in one snapshot of PET-MAD's zero-point and 300 K vibrations. The channel's edges are HSE06's at r²SCAN's lattice, with the valence edge raised as spin–orbit coupling raises r²SCAN's. The code is our DFT code, but for the channel's lattice and spin–orbit shift and the glass's ε∞, which are VASP's.", "check_against_measurements": {"summary": "This method failed its check, against internal photoemission from one group on 12 channels and photoemission from seven groups on silicon. Between channels, a change in the insulator's conduction edge over the channel's valence edge was 0.68 eV off (root mean square), where 0.5 was allowed and predicting no change gives 0.70. A change of insulator was 0.69 eV off for electrons, against 0.64, and 0.87 for holes, against 0.92. Without silica, both were about twice as far off as predicting no change. Against internal photoemission, the conduction edges of insulators other than silica lay 0.5 eV too low on silicon, on average, and 0.5 eV too high on germanium. Barriers for holes were 0.7 eV too high on average, and Al₂O₃'s and HfO₂'s on silicon 0.9 to 2.3 eV too high. Nine of the alloy channels weren't compared, SiGe among them. The channel's gap, which the barrier for electrons subtracts, is unchecked, as are the density, the permittivity and the bonds.", "properties": {}}, "caveats": ["The potential feels no long-range field, and it sets where the ions near the interface end up, and so the interface's dipole. Melting eight pairs again in r²SCAN moved their mean barriers by up to 0.7 eV, and the standard errors leave that out.", "A stack has a gap if r²SCAN gives it over 0.3 eV at its one k-point. The others are averaged in, and the mean is unsound if they are the majority.", "By our own rule, a cell is partly crystallised if its cations' strongest Bragg peak is over half a perfect crystal's. Glassy ones have 0.15 to 0.4 of it, and some lie between.", "The hybrid's gaps of these glasses can miss those of real films by about 2 eV either way. Silica's is 9.9 eV against a measured 8.9 (Afanas'ev and Stesmans, 2000)."], "this_stack": {"electron_barrier_ev": 5.785, "hole_barrier_ev": 2.801, "r2scan_gap_at_one_k_point_ev": 0.064}, "mean_of_all_stacks": {"electron_barrier_ev": 4.149, "hole_barrier_ev": 4.437, "percent_with_a_gap": 70.0}, "partly_crystallised": false, "strongest_bragg_peak_of_the_cations": 0.199, "mean_atom_of_the_channel_faces": {"bonds_to_insulator_anions": 2.062, "bonds_to_insulator_cations": 0.0, "bonds_along_the_face": 0.0, "share_with_under_four_bonds": 0.0}, "largest_force_left_ev_angstrom": 0.246, "quench_ps": 13.8, "structure_from_learned_potential": {"lattice_angstrom": [[11.361, 0.0, 0.0], [0.0, 11.361, 0.0], [0.0, 0.0, 34.222]], "sites_fractional": [["Ge", 0.06, 0.0559, 0.4169], ["Ge", 0.2635, 0.2571, 0.4053], ["Ge", 0.0408, 0.5314, 0.4096], ["Ge", 0.2512, 0.728, 0.4143], ["Ge", 0.5211, 0.9971, 0.4089], ["Ge", 0.7203, 0.2125, 0.4142], ["Ge", 0.4841, 0.4363, 0.4222], ["Ge", 0.7692, 0.7924, 0.4237], ["Ge", 0.1358, 0.385, 0.3677], ["Ge", 0.3825, 0.1177, 0.3703], ["Ge", 0.1359, 0.8823, 0.3782], ["Ge", 0.4004, 0.612, 0.38], ["Ge", 0.6258, 0.362, 0.3729], ["Ge", 0.8893, 0.1292, 0.3771], ["Ge", 0.6397, 0.8677, 0.3704], ["Ge", 0.8748, 0.6385, 0.3802], ["Ge", 0.0009, 0.256, 0.3323], ["Ge", 0.2514, 0.9975, 0.3317], ["Ge", 0.001, 0.7568, 0.3353], ["Ge", 0.2638, 0.5112, 0.3311], ["Ge", 0.5011, 0.2483, 0.3301], ["Ge", 0.7609, 0.005, 0.3328], ["Ge", 0.5038, 0.745, 0.3332], ["Ge", 0.7519, 0.5042, 0.3359], ["Ge", 0.125, 0.125, 0.2905], ["Ge", 0.375, 0.375, 0.2905], ["Ge", 0.125, 0.625, 0.2905], ["Ge", 0.375, 0.875, 0.2905], ["Ge", 0.625, 0.125, 0.2905], ["Ge", 0.875, 0.375, 0.2905], ["Ge", 0.625, 0.625, 0.2905], ["Ge", 0.875, 0.875, 0.2905], ["Ge", 0.0, 0.0, 0.249], ["Ge", 0.25, 0.25, 0.249], ["Ge", 0.0, 0.5, 0.249], ["Ge", 0.25, 0.75, 0.249], ["Ge", 0.5, 0.0, 0.249], ["Ge", 0.75, 0.25, 0.249], ["Ge", 0.5, 0.5, 0.249], ["Ge", 0.75, 0.75, 0.249], ["Ge", 0.125, 0.375, 0.2075], ["Ge", 0.375, 0.125, 0.2075], ["Ge", 0.125, 0.875, 0.2075], ["Ge", 0.375, 0.625, 0.2075], ["Ge", 0.625, 0.375, 0.2075], ["Ge", 0.875, 0.125, 0.2075], ["Ge", 0.625, 0.875, 0.2075], ["Ge", 0.875, 0.625, 0.2075], ["Ge", 0.0, 0.25, 0.166], ["Ge", 0.25, 0.0, 0.166], ["Ge", 0.0, 0.75, 0.166], ["Ge", 0.25, 0.5, 0.166], ["Ge", 0.5, 0.25, 0.166], ["Ge", 0.75, 0.0, 0.166], ["Ge", 0.5, 0.75, 0.166], ["Ge", 0.75, 0.5, 0.166], ["Ge", 0.125, 0.125, 0.1245], ["Ge", 0.375, 0.375, 0.1245], ["Ge", 0.125, 0.625, 0.1245], ["Ge", 0.375, 0.875, 0.1245], ["Ge", 0.625, 0.125, 0.1245], ["Ge", 0.875, 0.375, 0.1245], ["Ge", 0.625, 0.625, 0.1245], ["Ge", 0.875, 0.875, 0.1245], ["Ge", 0.0091, 0.997, 0.0807], ["Ge", 0.2543, 0.248, 0.0819], ["Ge", 0.0048, 0.501, 0.0803], ["Ge", 0.2444, 0.7597, 0.0795], ["Ge", 0.5044, 0.9959, 0.0819], ["Ge", 0.7541, 0.2483, 0.0848], ["Ge", 0.4907, 0.5106, 0.0847], ["Ge", 0.7529, 0.7482, 0.084], ["Ge", 0.1391, 0.382, 0.0397], ["Ge", 0.3797, 0.1199, 0.0398], ["Ge", 0.1189, 0.8718, 0.0314], ["Ge", 0.3789, 0.64, 0.0391], ["Ge", 0.6211, 0.3779, 0.0517], ["Ge", 0.8941, 0.1418, 0.0434], ["Ge", 0.6476, 0.8857, 0.0424], ["Ge", 0.8788, 0.6316, 0.0394], ["Ge", 0.0422, 0.2405, 0.9967], ["Ge", 0.2502, 0.0265, 0.9895], ["Ge", 0.915, 0.7915, 0.9889], ["Ge", 0.2838, 0.4885, 0.9981], ["Ge", 0.4884, 0.2789, 0.0071], ["Ge", 0.7789, 0.0306, 0.9963], ["Ge", 0.5427, 0.7334, 0.0025], ["Ge", 0.7278, 0.504, 0.0086], ["Si", 0.5834, 0.9258, 0.6613], ["O", 0.4782, 0.5199, 0.7837], ["O", 0.2444, 0.0473, 0.6543], ["P", 0.1085, 0.7387, 0.7253], ["Si", 0.6064, 0.8082, 0.7358], ["Si", 0.0123, 0.3131, 0.9087], ["O", 0.6138, 0.0446, 0.6854], ["Si", 0.9857, 0.5612, 0.8639], ["O", 0.6241, 0.0967, 0.4271], ["O", 0.1498, 0.4328, 0.6065], ["O", 0.7293, 0.2666, 0.4614], ["Si", 0.7584, 0.4851, 0.7066], ["O", 0.7493, 0.7317, 0.8208], ["P", 0.8768, 0.0679, 0.5445], ["O", 0.6556, 0.9058, 0.6196], ["O", 0.2523, 0.8385, 0.6248], ["O", 0.614, 0.5968, 0.9943], ["O", 0.9212, 0.1843, 0.7434], ["P", 0.2112, 0.6868, 0.8625], ["O", 0.902, 0.8906, 0.8041], ["O", 0.7863, 0.0082, 0.576], ["O", 0.4462, 0.9241, 0.6516], ["O", 0.2954, 0.2656, 0.6766], ["P", 0.4297, 0.2698, 0.6673], ["P", 0.4066, 0.9655, 0.7565], ["O", 0.9676, 0.0856, 0.8323], ["O", 0.7028, 0.5313, 0.7956], ["P", 0.7516, 0.5988, 0.8327], ["O", 0.0013, 0.4394, 0.8864], ["O", 0.488, 0.9106, 0.452], ["O", 0.9497, 0.387, 0.6441], ["Si", 0.813, 0.3416, 0.6424], ["O", 0.142, 0.6562, 0.6205], ["P", 0.3445, 0.5191, 0.9163], ["O", 0.9503, 0.6658, 0.894], ["O", 0.8871, 0.5603, 0.8301], ["O", 0.3324, 0.3967, 0.8971], ["O", 0.229, 0.0886, 0.8226], ["O", 0.8387, 0.9948, 0.5046], ["O", 0.6294, 0.8206, 0.6896], ["O", 0.37, 0.9377, 0.7996], ["O", 0.473, 0.849, 0.745], ["Si", 0.6586, 0.7488, 0.5129], ["P", 0.2489, 0.2058, 0.8001], ["O", 0.4415, 0.8451, 0.5635], ["O", 0.1124, 0.607, 0.8448], ["O", 0.128, 0.2301, 0.7787], ["O", 0.0289, 0.7448, 0.9556], ["O", 0.0179, 0.0295, 0.4658], ["P", 0.8454, 0.6115, 0.5494], ["P", 0.928, 0.9296, 0.4762], ["O", 0.5235, 0.7052, 0.4259], ["O", 0.5657, 0.0309, 0.5658], ["O", 0.7623, 0.2657, 0.8368], ["Si", 0.6861, 0.3851, 0.4841], ["P", 0.9097, 0.4718, 0.4857], ["O", 0.0478, 0.0128, 0.7667], ["O", 0.9738, 0.7858, 0.7233], ["Si", 0.2682, 0.2778, 0.8809], ["O", 0.7479, 0.4055, 0.9666], ["O", 0.7685, 0.3072, 0.5998], ["O", 0.9723, 0.8884, 0.9003], ["O", 0.7863, 0.483, 0.4656], ["O", 0.1146, 0.1516, 0.7062], ["O", 0.7408, 0.0908, 0.8852], ["Si", 0.7605, 0.8664, 0.804], ["O", 0.8331, 0.6092, 0.7085], ["O", 0.1649, 0.1636, 0.4307], ["P", 0.705, 0.2833, 0.9527], ["O", 0.5753, 0.2562, 0.9629], ["O", 0.2997, 0.9513, 0.875], ["O", 0.3543, 0.1729, 0.8928], ["O", 0.2499, 0.2997, 0.8345], ["O", 0.4581, 0.4078, 0.666], ["O", 0.9122, 0.9479, 0.9873], ["O", 0.7118, 0.874, 0.7596], ["O", 0.7234, 0.7806, 0.4725], ["O", 0.1102, 0.2228, 0.6328], ["O", 0.8225, 0.1875, 0.5383], ["Si", 0.6775, 0.8455, 0.9432], ["P", 0.5909, 0.5499, 0.7668], ["Si", 0.2183, 0.5372, 0.6265], ["O", 0.7147, 0.6293, 0.5306], ["Si", 0.1895, 0.1699, 0.6672], ["O", 0.4598, 0.5522, 0.9307], ["O", 0.2692, 0.77, 0.8355], ["O", 0.8596, 0.921, 0.4346], ["O", 0.7359, 0.4494, 0.662], ["P", 0.4675, 0.7764, 0.4585], ["O", 0.1461, 0.1393, 0.9767], ["O", 0.5191, 0.7391, 0.4989], ["O", 0.3967, 0.0238, 0.5162], ["O", 0.1677, 0.753, 0.6846], ["O", 0.3034, 0.6029, 0.8806], ["O", 0.1437, 0.6288, 0.4307], ["O", 0.1106, 0.9078, 0.8254], ["O", 0.7853, 0.1861, 0.9673], ["Si", 0.3801, 0.0352, 0.9019], ["Si", 0.0453, 0.3349, 0.613], ["O", 0.0558, 0.6064, 0.7297], ["O", 0.6943, 0.1906, 0.7392], ["O", 0.674, 0.8465, 0.5472], ["O", 0.3453, 0.0089, 0.9477], ["O", 0.3615, 0.5445, 0.6149], ["O", 0.9983, 0.046, 0.5548], ["O", 0.9765, 0.3067, 0.574], ["O", 0.7067, 0.2937, 0.9074], ["P", 0.9209, 0.6582, 0.7415], ["O", 0.6806, 0.9806, 0.9604], ["P", 0.0182, 0.774, 0.9113], ["O", 0.6892, 0.8626, 0.8968], ["O", 0.5488, 0.7917, 0.9546], ["O", 0.4706, 0.6253, 0.6772], ["Si", 0.0553, 0.1459, 0.7481], ["O", 0.2634, 0.5199, 0.6729], ["O", 0.1829, 0.7785, 0.7571], ["O", 0.3317, 0.7572, 0.4599], ["O", 0.3518, 0.2154, 0.7751], ["O", 0.004, 0.4588, 0.454], ["O", 0.4688, 0.2067, 0.6326], ["O", 0.7045, 0.3699, 0.5295], ["O", 0.9974, 0.3262, 0.9557], ["O", 0.9766, 0.8165, 0.4878], ["O", 0.3621, 0.3432, 0.4341], ["O", 0.4927, 0.2344, 0.7061], ["P", 0.399, 0.5324, 0.6602], ["O", 0.2421, 0.5278, 0.9478], ["Si", 0.2544, 0.9413, 0.8298], ["Si", 0.6505, 0.9825, 0.8747], ["O", 0.7823, 0.7639, 0.9614], ["Si", 0.8144, 0.2458, 0.7214], ["O", 0.9247, 0.5889, 0.5087], ["O", 0.3501, 0.0278, 0.5886], ["O", 0.5179, 0.0151, 0.8887], ["Si", 0.3264, 0.9617, 0.6299], ["P", 0.6652, 0.948, 0.577], ["O", 0.6314, 0.4829, 0.7295], ["P", 0.005, 0.9837, 0.8096], ["O", 0.5158, 0.0539, 0.7568], ["O", 0.8323, 0.386, 0.7298], ["O", 0.8863, 0.7164, 0.5693], ["O", 0.8467, 0.4921, 0.5686], ["O", 0.6975, 0.5717, 0.8701], ["O", 0.6127, 0.6783, 0.7535], ["O", 0.1529, 0.7502, 0.8986], ["O", 0.6762, 0.9524, 0.8292], ["O", 0.0261, 0.8461, 0.6348], ["O", 0.9182, 0.3646, 0.5103], ["O", 0.8068, 0.2321, 0.6741], ["O", 0.3121, 0.9989, 0.73], ["P", 0.7828, 0.2179, 0.8754], ["Si", 0.5784, 0.1299, 0.7217], ["O", 0.9092, 0.2264, 0.893], ["P", 0.1355, 0.7827, 0.6393], ["O", 0.5604, 0.4371, 0.4676], ["Si", 0.8361, 0.3336, 0.5562], ["P", 0.4245, 0.9713, 0.5542], ["O", 0.1401, 0.2604, 0.8999], ["O", 0.3772, 0.3679, 0.9865]]}, "structure_after_r2scan": {"lattice_angstrom": [[11.361, 0.0, 0.0], [0.0, 11.361, 0.0], [0.0, 0.0, 34.222]], "sites_fractional": [["Ge", 0.0493, 0.0552, 0.4181], ["Ge", 0.2531, 0.2547, 0.4057], ["Ge", 0.0307, 0.5307, 0.4117], ["Ge", 0.2396, 0.7294, 0.4125], ["Ge", 0.5158, 0.9982, 0.4069], ["Ge", 0.7138, 0.2144, 0.4109], ["Ge", 0.4725, 0.4381, 0.4198], ["Ge", 0.7571, 0.7832, 0.4226], ["Ge", 0.1264, 0.3849, 0.369], ["Ge", 0.3742, 0.1177, 0.3701], ["Ge", 0.1271, 0.8839, 0.378], ["Ge", 0.3921, 0.6147, 0.3805], ["Ge", 0.6172, 0.3641, 0.3714], ["Ge", 0.8839, 0.128, 0.3766], ["Ge", 0.6328, 0.8646, 0.3698], ["Ge", 0.8689, 0.6353, 0.38], ["Ge", 0.9979, 0.2531, 0.332], ["Ge", 0.2469, 0.995, 0.3312], ["Ge", 0.9975, 0.7549, 0.3352], ["Ge", 0.2597, 0.5076, 0.3317], ["Ge", 0.4966, 0.2451, 0.3296], ["Ge", 0.7576, 0.0019, 0.3328], ["Ge", 0.4989, 0.7414, 0.3324], ["Ge", 0.749, 0.502, 0.335], ["Ge", 0.125, 0.125, 0.2905], ["Ge", 0.375, 0.375, 0.2905], ["Ge", 0.125, 0.625, 0.2905], ["Ge", 0.375, 0.875, 0.2905], ["Ge", 0.625, 0.125, 0.2905], ["Ge", 0.875, 0.375, 0.2905], ["Ge", 0.625, 0.625, 0.2905], ["Ge", 0.875, 0.875, 0.2905], ["Ge", 0.0, 0.0, 0.249], ["Ge", 0.25, 0.25, 0.249], ["Ge", 0.0, 0.5, 0.249], ["Ge", 0.25, 0.75, 0.249], ["Ge", 0.5, 0.0, 0.249], ["Ge", 0.75, 0.25, 0.249], ["Ge", 0.5, 0.5, 0.249], ["Ge", 0.75, 0.75, 0.249], ["Ge", 0.125, 0.375, 0.2075], ["Ge", 0.375, 0.125, 0.2075], ["Ge", 0.125, 0.875, 0.2075], ["Ge", 0.375, 0.625, 0.2075], ["Ge", 0.625, 0.375, 0.2075], ["Ge", 0.875, 0.125, 0.2075], ["Ge", 0.625, 0.875, 0.2075], ["Ge", 0.875, 0.625, 0.2075], ["Ge", 0.0, 0.25, 0.166], ["Ge", 0.25, 0.0, 0.166], ["Ge", 0.0, 0.75, 0.166], ["Ge", 0.25, 0.5, 0.166], ["Ge", 0.5, 0.25, 0.166], ["Ge", 0.75, 0.0, 0.166], ["Ge", 0.5, 0.75, 0.166], ["Ge", 0.75, 0.5, 0.166], ["Ge", 0.125, 0.125, 0.1245], ["Ge", 0.375, 0.375, 0.1245], ["Ge", 0.125, 0.625, 0.1245], ["Ge", 0.375, 0.875, 0.1245], ["Ge", 0.625, 0.125, 0.1245], ["Ge", 0.875, 0.375, 0.1245], ["Ge", 0.625, 0.625, 0.1245], ["Ge", 0.875, 0.875, 0.1245], ["Ge", 0.0015, 0.0065, 0.0809], ["Ge", 0.2504, 0.2495, 0.0815], ["Ge", 0.0012, 0.4986, 0.0819], ["Ge", 0.2398, 0.7591, 0.0801], ["Ge", 0.4973, 0.0004, 0.083], ["Ge", 0.7497, 0.2501, 0.0838], ["Ge", 0.4884, 0.5106, 0.0841], ["Ge", 0.7524, 0.7448, 0.0851], ["Ge", 0.1256, 0.3783, 0.0398], ["Ge", 0.3716, 0.1181, 0.0383], ["Ge", 0.1134, 0.8833, 0.0334], ["Ge", 0.3663, 0.6366, 0.0384], ["Ge", 0.61, 0.3708, 0.0494], ["Ge", 0.879, 0.1412, 0.0394], ["Ge", 0.6312, 0.8752, 0.0471], ["Ge", 0.8636, 0.6118, 0.041], ["Ge", 0.0236, 0.2416, 0.9965], ["Ge", 0.2337, 0.0304, 0.9882], ["Ge", 0.8911, 0.7469, 0.9882], ["Ge", 0.2648, 0.4859, 0.9982], ["Ge", 0.4741, 0.2781, 0.0047], ["Ge", 0.7748, 0.9852, 0.0081], ["Ge", 0.5269, 0.7383, 0.0045], ["Ge", 0.7082, 0.5005, 0.0064], ["Si", 0.5443, 0.9039, 0.6593], ["O", 0.4527, 0.4954, 0.7857], ["O", 0.207, 0.0227, 0.6511], ["P", 0.0612, 0.7206, 0.7256], ["Si", 0.566, 0.7897, 0.7345], ["Si", 0.9835, 0.3093, 0.909], ["O", 0.5701, 0.0238, 0.6831], ["Si", 0.9567, 0.556, 0.8634], ["O", 0.6192, 0.0981, 0.424], ["O", 0.1077, 0.4134, 0.6063], ["O", 0.7195, 0.2704, 0.4576], ["Si", 0.7195, 0.4618, 0.7033], ["O", 0.7101, 0.7191, 0.8205], ["P", 0.844, 0.055, 0.5434], ["O", 0.621, 0.8903, 0.6178], ["O", 0.2096, 0.8096, 0.6245], ["O", 0.5963, 0.602, 0.9986], ["O", 0.8803, 0.1602, 0.7408], ["P", 0.1866, 0.6796, 0.8631], ["O", 0.8657, 0.8734, 0.8033], ["O", 0.742, 0.0055, 0.5731], ["O", 0.4075, 0.8974, 0.649], ["O", 0.2528, 0.2387, 0.677], ["P", 0.3848, 0.2485, 0.665], ["P", 0.3665, 0.9502, 0.7542], ["O", 0.9281, 0.069, 0.8316], ["O", 0.6773, 0.5185, 0.7935], ["P", 0.7236, 0.5859, 0.8308], ["O", 0.9643, 0.4355, 0.8873], ["O", 0.4854, 0.9166, 0.4512], ["O", 0.9086, 0.3597, 0.6429], ["Si", 0.7716, 0.3154, 0.6397], ["O", 0.0862, 0.635, 0.6233], ["P", 0.3186, 0.5092, 0.9154], ["O", 0.9248, 0.6671, 0.8918], ["O", 0.8627, 0.5587, 0.8282], ["O", 0.2954, 0.3964, 0.8916], ["O", 0.1885, 0.0769, 0.82], ["O", 0.8177, 0.9772, 0.5036], ["O", 0.5894, 0.7994, 0.6881], ["O", 0.3317, 0.9257, 0.7977], ["O", 0.433, 0.8333, 0.7433], ["Si", 0.6412, 0.7341, 0.5109], ["P", 0.208, 0.1933, 0.7969], ["O", 0.415, 0.8038, 0.5662], ["O", 0.0916, 0.5917, 0.8479], ["O", 0.0884, 0.2132, 0.7743], ["O", 0.0112, 0.7152, 0.9562], ["O", 0.9982, 0.0271, 0.4661], ["P", 0.8143, 0.5952, 0.5524], ["P", 0.913, 0.9215, 0.4752], ["O", 0.5056, 0.7138, 0.423], ["O", 0.5212, 0.0002, 0.5625], ["O", 0.7497, 0.2658, 0.8363], ["Si", 0.6726, 0.385, 0.4811], ["P", 0.8949, 0.4702, 0.4876], ["O", 0.0109, 0.9946, 0.7662], ["O", 0.9267, 0.7667, 0.7219], ["Si", 0.2341, 0.2735, 0.877], ["O", 0.7142, 0.4328, 0.9588], ["O", 0.7321, 0.2835, 0.5964], ["O", 0.9508, 0.8837, 0.9106], ["O", 0.7754, 0.4846, 0.4651], ["O", 0.0712, 0.1208, 0.7029], ["O", 0.7091, 0.0904, 0.8831], ["Si", 0.7235, 0.8518, 0.8024], ["O", 0.7954, 0.5854, 0.7033], ["O", 0.1555, 0.1613, 0.4321], ["P", 0.6783, 0.3011, 0.9514], ["O", 0.543, 0.2812, 0.9576], ["O", 0.2687, 0.947, 0.873], ["O", 0.3234, 0.1703, 0.8883], ["O", 0.2034, 0.2887, 0.8312], ["O", 0.4075, 0.3867, 0.6625], ["O", 0.9071, 0.8931, 0.0041], ["O", 0.67, 0.8574, 0.7587], ["O", 0.7136, 0.7592, 0.4712], ["O", 0.0729, 0.1994, 0.6305], ["O", 0.7952, 0.1744, 0.5329], ["Si", 0.6696, 0.8458, 0.9437], ["P", 0.5598, 0.5312, 0.7664], ["Si", 0.1688, 0.5196, 0.6278], ["O", 0.6886, 0.613, 0.53], ["Si", 0.1496, 0.1432, 0.6649], ["O", 0.4351, 0.5294, 0.9315], ["O", 0.2385, 0.7617, 0.8346], ["O", 0.8452, 0.9123, 0.4337], ["O", 0.6921, 0.4216, 0.6594], ["P", 0.4531, 0.7846, 0.4565], ["O", 0.1262, 0.1387, 0.977], ["O", 0.5028, 0.7377, 0.4956], ["O", 0.3557, 0.9591, 0.5134], ["O", 0.1253, 0.7371, 0.6856], ["O", 0.286, 0.6083, 0.8833], ["O", 0.1348, 0.6303, 0.4303], ["O", 0.0738, 0.8948, 0.8262], ["O", 0.7478, 0.2192, 0.976], ["Si", 0.3506, 0.0333, 0.8983], ["Si", 0.0068, 0.3121, 0.6121], ["O", 0.0096, 0.5883, 0.7295], ["O", 0.6542, 0.1692, 0.7371], ["O", 0.652, 0.8303, 0.5457], ["O", 0.3202, 0.0113, 0.9452], ["O", 0.3111, 0.5371, 0.6173], ["O", 0.9606, 0.0309, 0.5583], ["O", 0.9418, 0.2861, 0.5724], ["O", 0.6865, 0.2933, 0.9061], ["P", 0.8721, 0.6384, 0.7386], ["O", 0.7063, 0.9736, 0.9623], ["P", 0.9965, 0.7648, 0.9134], ["O", 0.6656, 0.8657, 0.8976], ["O", 0.5379, 0.8061, 0.9582], ["O", 0.4174, 0.5995, 0.6824], ["Si", 0.015, 0.1244, 0.7453], ["O", 0.2119, 0.4942, 0.674], ["O", 0.1326, 0.7602, 0.7581], ["O", 0.3174, 0.7705, 0.457], ["O", 0.3137, 0.2046, 0.7734], ["O", 0.9963, 0.468, 0.458], ["O", 0.42, 0.1838, 0.6302], ["O", 0.6811, 0.3594, 0.5263], ["O", 0.9746, 0.3264, 0.9561], ["O", 0.9681, 0.8103, 0.4856], ["O", 0.354, 0.3421, 0.433], ["O", 0.4552, 0.2179, 0.7029], ["P", 0.3475, 0.5121, 0.662], ["O", 0.2183, 0.517, 0.9477], ["Si", 0.2181, 0.9315, 0.8283], ["Si", 0.6222, 0.9796, 0.8731], ["O", 0.7637, 0.7462, 0.9587], ["Si", 0.7742, 0.222, 0.7184], ["O", 0.904, 0.5813, 0.514], ["O", 0.3085, 0.9873, 0.5847], ["O", 0.489, 0.0115, 0.8871], ["Si", 0.2858, 0.9318, 0.6278], ["P", 0.6298, 0.9308, 0.575], ["O", 0.5966, 0.4659, 0.7284], ["P", 0.9675, 0.9677, 0.8089], ["O", 0.474, 0.0391, 0.7545], ["O", 0.7937, 0.3622, 0.7261], ["O", 0.8472, 0.6979, 0.5749], ["O", 0.8138, 0.4734, 0.5698], ["O", 0.6753, 0.5534, 0.8686], ["O", 0.5709, 0.6609, 0.7531], ["O", 0.1283, 0.7475, 0.8983], ["O", 0.6448, 0.9422, 0.8282], ["O", 0.9853, 0.8346, 0.6364], ["O", 0.8977, 0.3576, 0.5095], ["O", 0.7638, 0.2055, 0.6712], ["O", 0.2704, 0.9817, 0.7281], ["P", 0.7602, 0.2149, 0.8749], ["Si", 0.5377, 0.1117, 0.7189], ["O", 0.8844, 0.2152, 0.8951], ["P", 0.0899, 0.7638, 0.6404], ["O", 0.55, 0.4422, 0.4646], ["Si", 0.8053, 0.3173, 0.5542], ["P", 0.3886, 0.9256, 0.5533], ["O", 0.1118, 0.2585, 0.9], ["O", 0.3473, 0.3564, 0.991]]}, "definitions": "The barrier for holes is the channel's valence edge less the insulator's, and that for electrons is the insulator's conduction edge less the channel's. By our own rule, the glass's valence edge passes over one filled level for every 20 anions, which in oxides usually puts it 0.2 to 0.7 eV under the highest, and with nitrogen can put it further. Its conduction edge passes over up to as many empty levels that are spread over fewer than ten atoms.", "run_times": ["r²SCAN and HSE06 on the channel's crystal in our DFT code (8 atoms): 44 s on 16 vCPUs (Intel Xeon).", "melt, quench and vibrations of the glass with PET-MAD, 6 runs (117 atoms): 1,514 to 3,008 s each on 4 vCPUs (AMD EPYC, Intel Xeon).", "r²SCAN relaxation of the glass in our DFT code, 6 runs (117 atoms): 183 to 1,057 s each on 16 vCPUs (AMD EPYC).", "levels of the glass in our DFT code, once with HSE06 and twice with dielectric-dependent PBE0, 6 runs (117 atoms): 254 to 480 s each on 16 vCPUs (AMD EPYC).", "melt and quench of the insulator on the channel with PET-MAD, 10 runs (247 atoms): 1,294 to 3,708 s each on 16 vCPUs (AMD EPYC).", "r²SCAN relaxation of the stack in our DFT code, 10 runs (247 atoms): 324 to 929 s each on 16 vCPUs (AMD EPYC, Intel Xeon)."]}